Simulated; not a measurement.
{"material": "amorphous Ba₀.₈Al₀.₂O₁.₁ on 4H-SiC", "family": "amorphous insulators on GaN and silicon carbide", "design": {"channel": "4H-SiC", "host": "Ba", "guest": "Al", "share": 0.2, "nitrogen": 0}, "what": "one periodic stack of amorphous Ba₀.₈Al₀.₂O₁.₁ and 4H-SiC(0001), with two interfaces", "formula": "Al8Ba32C120H24O56Si120", "method": "Quenched from the melt with the learned potential PET-MAD, and partly relaxed in r²SCAN with the channel's inner planes held. The barriers use this stack's line-up, HSE06 edges for the channel, and dielectric-dependent PBE0 edges for the vibrating glass. The channel is two mirrored halves, whose backs are capped with hydrogen and face each other across a gap.", "check_against_measurements": {"summary": "Barriers for holes were compared with 18 photoemission values from three groups, mostly of simple oxides on GaN. A change of insulator within one group's values was 0.63 eV off, against 1.03 eV for predicting no change, but among the metal oxides alone it was hardly better than predicting no change. Barriers for electrons failed the same check (1.6 eV off, no better than no change), and oxynitrides, the interface's own dipole and the other properties are unchecked.", "properties": {"barrier for holes": {"bar": "missed, with an error in a change of 0.63 eV, where 0.5 was allowed and predicting no change gives 1.03", "least_change_taken_as_resolved": "0.65 eV"}}, "failed": {"barrier for electrons": "an error in a change of 1.63 eV, against a bar of 0.50 and 1.60 for predicting no change"}}, "known_limit": "Against 12 measured cases on GaN and SiC, ten of this method's conduction edges were within about 0.8 eV, as often high as low. MgO's was about 3 eV too low, and that of an oxide of Al and Ti 1.5 eV too high. So a change in the barrier for electrons between insulators was no better than predicting none.", "caveats": ["By our own rule, a cell is partly crystallised if its cations' strongest Bragg peak is over half a perfect crystal's. Glassy ones have 0.15 to 0.4 of it, and some lie between.", "The hybrid's gaps of these glasses can miss those of real films by about 2 eV either way. Silica's is 9.9 eV against a measured 8.9 (Afanas'ev and Stesmans, 2000), and MgO's barriers on GaN are 2.3 eV for holes and 0.1 for electrons, against a measured 1.2 and 2.8 (Supardan and colleagues, 2019)."], "quench_ps": 13.8, "partly_crystallised": false, "strongest_bragg_peak_of_the_cations": 0.216, "barriers_ev": {"electrons": 0.683, "holes": 0.655}, "r2scan_gap_at_one_k_point_ev": 1.479, "largest_force_left_ev_angstrom": 0.116, "structure_from_learned_potential": {"lattice_angstrom": [[9.228, 5.328, 0.0], [-9.228, 5.328, 0.0], [0.0, 0.0, 51.441]], "sites_fractional": [["Si", 0.9969, 0.5024, 0.5339], ["Si", 0.1667, 0.8388, 0.5358], ["Si", 0.9976, 0.0041, 0.5348], ["Si", 0.168, 0.3343, 0.5327], ["Si", 0.3313, 0.6655, 0.5347], ["Si", 0.333, 0.1713, 0.5332], ["Si", 0.4961, 0.4989, 0.5333], ["Si", 0.6624, 0.8313, 0.5258], ["Si", 0.5025, 0.0018, 0.5346], ["Si", 0.6677, 0.3339, 0.5343], ["Si", 0.8331, 0.6677, 0.5352], ["Si", 0.8303, 0.1681, 0.5233], ["C", 0.1661, 0.6695, 0.5219], ["C", 0.3357, 0.0032, 0.5222], ["C", 0.1641, 0.1666, 0.5205], ["C", 0.332, 0.5011, 0.5204], ["C", 0.4968, 0.8336, 0.5205], ["C", 0.5014, 0.3356, 0.5208], ["C", 0.6651, 0.6654, 0.5211], ["C", 0.8305, 0.9994, 0.5197], ["C", 0.6636, 0.1669, 0.5197], ["C", 0.8317, 0.5016, 0.5211], ["C", 0.9985, 0.8364, 0.5222], ["C", 0.0003, 0.3343, 0.5206], ["Si", 0.1662, 0.6676, 0.4849], ["Si", 0.3332, 0.0003, 0.4848], ["Si", 0.1668, 0.1662, 0.4841], ["Si", 0.333, 0.4999, 0.484], ["Si", 0.498, 0.8329, 0.4833], ["Si", 0.5001, 0.3338, 0.4842], ["Si", 0.6663, 0.6651, 0.4835], ["Si", 0.8336, 0.9994, 0.4822], ["Si", 0.6647, 0.1669, 0.4829], ["Si", 0.8334, 0.5012, 0.4845], ["Si", 0.0007, 0.8338, 0.485], ["Si", 0.0013, 0.3349, 0.4831], ["C", 0.1667, 0.5, 0.4717], ["C", 0.3333, 0.8333, 0.4717], ["C", 0.1667, 1.0, 0.4717], ["C", 0.3333, 0.3333, 0.4717], ["C", 0.5, 0.6667, 0.4717], ["C", 0.5, 0.1667, 0.4717], ["C", 0.6667, 0.5, 0.4717], ["C", 0.8333, 0.8333, 0.4717], ["C", 0.6667, 1.0, 0.4717], ["C", 0.8333, 0.3333, 0.4717], ["C", 0.0, 0.6667, 0.4717], ["C", 0.0, 0.1667, 0.4717], ["Si", 0.1667, 0.5, 0.4348], ["Si", 0.3333, 0.8333, 0.4348], ["Si", 0.1667, 1.0, 0.4348], ["Si", 0.3333, 0.3333, 0.4348], ["Si", 0.5, 0.6667, 0.4348], ["Si", 0.5, 0.1667, 0.4348], ["Si", 0.6667, 0.5, 0.4348], ["Si", 0.8333, 0.8333, 0.4348], ["Si", 0.6667, 1.0, 0.4348], ["Si", 0.8333, 0.3333, 0.4348], ["Si", 0.0, 0.6667, 0.4348], ["Si", 0.0, 0.1667, 0.4348], ["C", 0.1667, 0.6667, 0.4226], ["C", 0.3333, 0.0, 0.4226], ["C", 0.1667, 0.1667, 0.4226], ["C", 0.3333, 0.5, 0.4226], ["C", 0.5, 0.8333, 0.4226], ["C", 0.5, 0.3333, 0.4226], ["C", 0.6667, 0.6667, 0.4226], ["C", 0.8333, 0.0, 0.4226], ["C", 0.6667, 0.1667, 0.4226], ["C", 0.8333, 0.5, 0.4226], ["C", 0.0, 0.8333, 0.4226], ["C", 0.0, 0.3333, 0.4226], ["Si", 0.1667, 0.6667, 0.3859], ["Si", 0.3333, 0.0, 0.3859], ["Si", 0.1667, 0.1667, 0.3859], ["Si", 0.3333, 0.5, 0.3859], ["Si", 0.5, 0.8333, 0.3859], ["Si", 0.5, 0.3333, 0.3859], ["Si", 0.6667, 0.6667, 0.3859], ["Si", 0.8333, 0.0, 0.3859], ["Si", 0.6667, 0.1667, 0.3859], ["Si", 0.8333, 0.5, 0.3859], ["Si", 0.0, 0.8333, 0.3859], ["Si", 0.0, 0.3333, 0.3859], ["C", 1.0, 0.5, 0.3738], ["C", 0.1667, 0.8333, 0.3738], ["C", 0.0, 0.0, 0.3738], ["C", 0.1667, 0.3333, 0.3738], ["C", 0.3333, 0.6667, 0.3738], ["C", 0.3333, 0.1667, 0.3738], ["C", 0.5, 0.5, 0.3738], ["C", 0.6667, 0.8333, 0.3738], ["C", 0.5, 1.0, 0.3738], ["C", 0.6667, 0.3333, 0.3738], ["C", 0.8333, 0.6667, 0.3738], ["C", 0.8333, 0.1667, 0.3738], ["Si", 1.0, 0.5, 0.3369], ["Si", 0.1667, 0.8333, 0.3369], ["Si", 0.0, 0.0, 0.3369], ["Si", 0.1667, 0.3333, 0.3369], ["Si", 0.3333, 0.6667, 0.3369], ["Si", 0.3333, 0.1667, 0.3369], ["Si", 0.5, 0.5, 0.3369], ["Si", 0.6667, 0.8333, 0.3369], ["Si", 0.5, 1.0, 0.3369], ["Si", 0.6667, 0.3333, 0.3369], ["Si", 0.8333, 0.6667, 0.3369], ["Si", 0.8333, 0.1667, 0.3369], ["C", 0.1667, 0.6667, 0.3247], ["C", 0.3333, 0.0, 0.3247], ["C", 0.1667, 0.1667, 0.3247], ["C", 0.3333, 0.5, 0.3247], ["C", 0.5, 0.8333, 0.3247], ["C", 0.5, 0.3333, 0.3247], ["C", 0.6667, 0.6667, 0.3247], ["C", 0.8333, 0.0, 0.3247], ["C", 0.6667, 0.1667, 0.3247], ["C", 0.8333, 0.5, 0.3247], ["C", 0.0, 0.8333, 0.3247], ["C", 0.0, 0.3333, 0.3247], ["H", 0.1667, 0.6667, 0.3039], ["H", 0.3333, 0.0, 0.3039], ["H", 0.1667, 0.1667, 0.3039], ["H", 0.3333, 0.5, 0.3039], ["H", 0.5, 0.8333, 0.3039], ["H", 0.5, 0.3333, 0.3039], ["H", 0.6667, 0.6667, 0.3039], ["H", 0.8333, 0.0, 0.3039], ["H", 0.6667, 0.1667, 0.3039], ["H", 0.8333, 0.5, 0.3039], ["H", 0.0, 0.8333, 0.3039], ["H", 0.0, 0.3333, 0.3039], ["Si", 0.0005, 0.5027, 0.0067], ["Si", 0.1669, 0.8378, 0.9966], ["Si", 0.9991, 0.0007, 0.9999], ["Si", 0.1688, 0.3348, 0.999], ["Si", 0.3356, 0.6687, 0.9994], ["Si", 0.3308, 0.1684, 0.9986], ["Si", 0.5017, 0.5058, 0.9988], ["Si", 0.669, 0.8368, 0.0013], ["Si", 0.5003, 0.0024, 0.0003], ["Si", 0.6667, 0.3336, 0.0003], ["Si", 0.8331, 0.6688, 0.9972], ["Si", 0.8325, 0.1668, 0.0009], ["C", 0.1685, 0.6706, 0.0109], ["C", 0.3323, 0.002, 0.0111], ["C", 0.1662, 0.1683, 0.0123], ["C", 0.3332, 0.5014, 0.0117], ["C", 0.4994, 0.8349, 0.0125], ["C", 0.4999, 0.3363, 0.0107], ["C", 0.6683, 0.6682, 0.0121], ["C", 0.8348, 0.0028, 0.0127], ["C", 0.6674, 0.1688, 0.0131], ["C", 0.8327, 0.502, 0.0118], ["C", 0.9998, 0.8333, 0.0109], ["C", 0.0015, 0.3349, 0.0118], ["Si", 0.1679, 0.6685, 0.0491], ["Si", 0.3325, 0.0005, 0.0483], ["Si", 0.1671, 0.1668, 0.0488], ["Si", 0.3339, 0.5001, 0.0486], ["Si", 0.4998, 0.8334, 0.049], ["Si", 0.4993, 0.3336, 0.0483], ["Si", 0.6672, 0.6669, 0.0487], ["Si", 0.8335, 0.0, 0.0492], ["Si", 0.6662, 0.1665, 0.0493], ["Si", 0.8326, 0.5007, 0.0494], ["Si", 0.0, 0.8336, 0.0481], ["Si", 0.0005, 0.3329, 0.0495], ["C", 0.1667, 0.5, 0.0611], ["C", 0.3333, 0.8333, 0.0611], ["C", 0.1667, 1.0, 0.0611], ["C", 0.3333, 0.3333, 0.0611], ["C", 0.5, 0.6667, 0.0611], ["C", 0.5, 0.1667, 0.0611], ["C", 0.6667, 0.5, 0.0611], ["C", 0.8333, 0.8333, 0.0611], ["C", 0.6667, 1.0, 0.0611], ["C", 0.8333, 0.3333, 0.0611], ["C", 0.0, 0.6667, 0.0611], ["C", 0.0, 0.1667, 0.0611], ["Si", 0.1667, 0.5, 0.0979], ["Si", 0.3333, 0.8333, 0.0979], ["Si", 0.1667, 1.0, 0.0979], ["Si", 0.3333, 0.3333, 0.0979], ["Si", 0.5, 0.6667, 0.0979], ["Si", 0.5, 0.1667, 0.0979], ["Si", 0.6667, 0.5, 0.0979], ["Si", 0.8333, 0.8333, 0.0979], ["Si", 0.6667, 1.0, 0.0979], ["Si", 0.8333, 0.3333, 0.0979], ["Si", 0.0, 0.6667, 0.0979], ["Si", 0.0, 0.1667, 0.0979], ["C", 0.1667, 0.6667, 0.1102], ["C", 0.3333, 0.0, 0.1102], ["C", 0.1667, 0.1667, 0.1102], ["C", 0.3333, 0.5, 0.1102], ["C", 0.5, 0.8333, 0.1102], ["C", 0.5, 0.3333, 0.1102], ["C", 0.6667, 0.6667, 0.1102], ["C", 0.8333, 0.0, 0.1102], ["C", 0.6667, 0.1667, 0.1102], ["C", 0.8333, 0.5, 0.1102], ["C", 0.0, 0.8333, 0.1102], ["C", 0.0, 0.3333, 0.1102], ["Si", 0.1667, 0.6667, 0.1469], ["Si", 0.3333, 0.0, 0.1469], ["Si", 0.1667, 0.1667, 0.1469], ["Si", 0.3333, 0.5, 0.1469], ["Si", 0.5, 0.8333, 0.1469], ["Si", 0.5, 0.3333, 0.1469], ["Si", 0.6667, 0.6667, 0.1469], ["Si", 0.8333, 0.0, 0.1469], ["Si", 0.6667, 0.1667, 0.1469], ["Si", 0.8333, 0.5, 0.1469], ["Si", 0.0, 0.8333, 0.1469], ["Si", 0.0, 0.3333, 0.1469], ["C", 1.0, 0.5, 0.159], ["C", 0.1667, 0.8333, 0.159], ["C", 0.0, 0.0, 0.159], ["C", 0.1667, 0.3333, 0.159], ["C", 0.3333, 0.6667, 0.159], ["C", 0.3333, 0.1667, 0.159], ["C", 0.5, 0.5, 0.159], ["C", 0.6667, 0.8333, 0.159], ["C", 0.5, 1.0, 0.159], ["C", 0.6667, 0.3333, 0.159], ["C", 0.8333, 0.6667, 0.159], ["C", 0.8333, 0.1667, 0.159], ["Si", 1.0, 0.5, 0.1958], ["Si", 0.1667, 0.8333, 0.1958], ["Si", 0.0, 0.0, 0.1958], ["Si", 0.1667, 0.3333, 0.1958], ["Si", 0.3333, 0.6667, 0.1958], ["Si", 0.3333, 0.1667, 0.1958], ["Si", 0.5, 0.5, 0.1958], ["Si", 0.6667, 0.8333, 0.1958], ["Si", 0.5, 1.0, 0.1958], ["Si", 0.6667, 0.3333, 0.1958], ["Si", 0.8333, 0.6667, 0.1958], ["Si", 0.8333, 0.1667, 0.1958], ["C", 0.1667, 0.6667, 0.208], ["C", 0.3333, 0.0, 0.208], ["C", 0.1667, 0.1667, 0.208], ["C", 0.3333, 0.5, 0.208], ["C", 0.5, 0.8333, 0.208], ["C", 0.5, 0.3333, 0.208], ["C", 0.6667, 0.6667, 0.208], ["C", 0.8333, 0.0, 0.208], ["C", 0.6667, 0.1667, 0.208], ["C", 0.8333, 0.5, 0.208], ["C", 0.0, 0.8333, 0.208], ["C", 0.0, 0.3333, 0.208], ["H", 0.1667, 0.6667, 0.2288], ["H", 0.3333, 0.0, 0.2288], ["H", 0.1667, 0.1667, 0.2288], ["H", 0.3333, 0.5, 0.2288], ["H", 0.5, 0.8333, 0.2288], ["H", 0.5, 0.3333, 0.2288], ["H", 0.6667, 0.6667, 0.2288], ["H", 0.8333, 0.0, 0.2288], ["H", 0.6667, 0.1667, 0.2288], ["H", 0.8333, 0.5, 0.2288], ["H", 0.0, 0.8333, 0.2288], ["H", 0.0, 0.3333, 0.2288], ["Ba", 0.4415, 0.7805, 0.7248], ["O", 0.1723, 0.836, 0.9656], ["Ba", 0.6539, 0.5968, 0.7569], ["O", 0.3137, 0.1719, 0.9667], ["O", 0.9911, 0.4832, 0.5646], ["O", 0.2174, 0.8251, 0.9005], ["Al", 0.79, 0.5382, 0.6559], ["O", 0.2358, 0.4799, 0.7495], ["O", 0.4512, 0.0475, 0.7592], ["O", 0.1621, 0.2537, 0.7106], ["O", 0.3377, 0.5338, 0.8795], ["O", 0.349, 0.6744, 0.5656], ["O", 0.1158, 0.1206, 0.921], ["O", 0.826, 0.1691, 0.9692], ["O", 0.923, 0.2976, 0.6677], ["Ba", 0.154, 0.6513, 0.5977], ["Ba", 0.8985, 0.0532, 0.7327], ["O", 0.8257, 0.1997, 0.7631], ["O", 0.3935, 0.071, 0.6949], ["O", 0.3285, 0.1932, 0.5646], ["Ba", 0.7461, 0.8006, 0.6789], ["O", 0.5046, 0.5282, 0.9669], ["O", 0.3544, 0.3433, 0.6127], ["O", 0.001, 0.012, 0.9681], ["O", 0.424, 0.8508, 0.6263], ["Ba", 0.0195, 0.1556, 0.806], ["O", 0.118, 0.7258, 0.7194], ["Al", 0.1536, 0.1655, 0.9534], ["O", 0.4895, 0.6276, 0.6883], ["O", 0.4315, 0.3565, 0.7403], ["Al", 0.2496, 0.3246, 0.7414], ["O", 0.1645, 0.58, 0.6623], ["Ba", 0.079, 0.4564, 0.7054], ["O", 0.8311, 0.0221, 0.6234], ["O", 0.8269, 0.6535, 0.9662], ["O", 0.6735, 0.3263, 0.9685], ["Ba", 0.3911, 0.2143, 0.7915], ["Ba", 0.3132, 0.9985, 0.8551], ["Ba", 0.9095, 0.2308, 0.5862], ["O", 0.7263, 0.6448, 0.6391], ["O", 0.5286, 0.1396, 0.8266], ["Ba", 0.3679, 0.5637, 0.7992], ["O", 0.9692, 0.0199, 0.5649], ["O", 0.2023, 0.1264, 0.8328], ["O", 0.5261, 0.0033, 0.5654], ["O", 0.1543, 0.1794, 0.7643], ["O", 0.529, 0.7361, 0.9227], ["O", 0.7542, 0.6413, 0.8981], ["Ba", 0.6143, 0.4435, 0.9277], ["O", 0.4839, 0.491, 0.5651], ["O", 0.6687, 0.3115, 0.5648], ["Ba", 0.4335, 0.3355, 0.6881], ["O", 0.1602, 0.3211, 0.9673], ["Ba", 0.9312, 0.8508, 0.604], ["Ba", 0.2013, 0.8397, 0.6673], ["O", 0.1477, 0.9729, 0.6325], ["Ba", 0.7971, 0.9983, 0.9303], ["Ba", 0.6408, 0.2162, 0.7269], ["O", 0.6695, 0.1501, 0.9233], ["Al", 0.676, 0.1743, 0.956], ["Ba", 0.0787, 0.176, 0.6447], ["Al", 0.5125, 0.6904, 0.9551], ["Ba", 0.6269, 0.3738, 0.8485], ["Al", 0.3242, 0.344, 0.58], ["O", 0.0798, 0.3909, 0.6202], ["Ba", 0.5866, 0.7016, 0.8767], ["O", 0.3493, 0.6722, 0.9677], ["O", 0.1694, 0.8517, 0.5671], ["Ba", 0.0017, 0.4601, 0.7713], ["O", 0.9102, 0.5237, 0.6332], ["O", 0.8289, 0.5029, 0.735], ["Ba", 0.3605, 0.0524, 0.6017], ["O", 0.5414, 0.4733, 0.8097], ["O", 0.173, 0.3379, 0.5644], ["O", 0.6806, 0.9985, 0.7039], ["Ba", 0.6563, 0.4588, 0.6005], ["Ba", 0.3771, 0.039, 0.9266], ["Ba", 0.225, 0.2698, 0.8762], ["Ba", 0.5852, 0.8477, 0.5932], ["Ba", 0.9929, 0.7992, 0.9277], ["Ba", 0.6555, 0.1106, 0.6615], ["Ba", 0.3866, 0.5919, 0.6436], ["O", 0.5188, 0.0213, 0.9688], ["O", 0.8151, 0.6628, 0.5661], ["O", 0.8828, 0.7983, 0.7269], ["Ba", 0.6077, 0.0166, 0.7895], ["O", 0.8872, 0.6438, 0.683], ["O", 0.5587, 0.7745, 0.7673], ["Al", 0.9284, 0.6653, 0.7169], ["O", 0.4423, 0.243, 0.8842], ["O", 0.106, 0.4052, 0.8097], ["Al", 0.008, 0.4436, 0.646], ["O", 0.6654, 0.8359, 0.9696], ["Ba", 0.2262, 0.996, 0.7335], ["O", 0.6481, 0.3611, 0.662], ["Ba", 0.2437, 0.6205, 0.9157]]}, "structure_after_r2scan": {"lattice_angstrom": [[9.228, 5.328, 0.0], [-9.228, 5.328, 0.0], [0.0, 0.0, 51.441]], "sites_fractional": [["Si", 0.9971, 0.5004, 0.5345], ["Si", 0.1669, 0.8359, 0.5361], ["Si", 0.9978, 0.0015, 0.5347], ["Si", 0.1691, 0.3323, 0.5328], ["Si", 0.3324, 0.6639, 0.5345], ["Si", 0.3331, 0.1682, 0.5331], ["Si", 0.4959, 0.4964, 0.5334], ["Si", 0.6629, 0.8302, 0.525], ["Si", 0.5045, 0.0001, 0.5346], ["Si", 0.6671, 0.3317, 0.5342], ["Si", 0.8331, 0.6659, 0.5353], ["Si", 0.8305, 0.167, 0.5243], ["C", 0.1663, 0.6674, 0.5221], ["C", 0.336, 0.0008, 0.5223], ["C", 0.1644, 0.1645, 0.5205], ["C", 0.3324, 0.4995, 0.5204], ["C", 0.4973, 0.8321, 0.5203], ["C", 0.501, 0.3336, 0.5207], ["C", 0.6651, 0.6641, 0.5211], ["C", 0.8312, 0.9986, 0.5195], ["C", 0.6643, 0.1656, 0.5196], ["C", 0.8322, 0.5002, 0.5213], ["C", 0.999, 0.8344, 0.5223], ["C", 0.0009, 0.333, 0.5209], ["Si", 0.166, 0.667, 0.4851], ["Si", 0.3336, 0.9999, 0.485], ["Si", 0.1668, 0.1657, 0.4842], ["Si", 0.3328, 0.4992, 0.4842], ["Si", 0.498, 0.8326, 0.4833], ["Si", 0.5001, 0.3335, 0.4844], ["Si", 0.6659, 0.6648, 0.4835], ["Si", 0.8337, 0.9996, 0.4821], ["Si", 0.6651, 0.1669, 0.483], ["Si", 0.8337, 0.5011, 0.4848], ["Si", 0.001, 0.8335, 0.4852], ["Si", 0.001, 0.3345, 0.4833], ["C", 0.1667, 0.5, 0.4717], ["C", 0.3333, 0.8333, 0.4717], ["C", 0.1667, 1.0, 0.4717], ["C", 0.3333, 0.3333, 0.4717], ["C", 0.5, 0.6667, 0.4717], ["C", 0.5, 0.1667, 0.4717], ["C", 0.6667, 0.5, 0.4717], ["C", 0.8333, 0.8333, 0.4717], ["C", 0.6667, 1.0, 0.4717], ["C", 0.8333, 0.3333, 0.4717], ["C", 0.0, 0.6667, 0.4717], ["C", 0.0, 0.1667, 0.4717], ["Si", 0.1667, 0.5, 0.4348], ["Si", 0.3333, 0.8333, 0.4348], ["Si", 0.1667, 1.0, 0.4348], ["Si", 0.3333, 0.3333, 0.4348], ["Si", 0.5, 0.6667, 0.4348], ["Si", 0.5, 0.1667, 0.4348], ["Si", 0.6667, 0.5, 0.4348], ["Si", 0.8333, 0.8333, 0.4348], ["Si", 0.6667, 1.0, 0.4348], ["Si", 0.8333, 0.3333, 0.4348], ["Si", 0.0, 0.6667, 0.4348], ["Si", 0.0, 0.1667, 0.4348], ["C", 0.1667, 0.6667, 0.4226], ["C", 0.3333, 0.0, 0.4226], ["C", 0.1667, 0.1667, 0.4226], ["C", 0.3333, 0.5, 0.4226], ["C", 0.5, 0.8333, 0.4226], ["C", 0.5, 0.3333, 0.4226], ["C", 0.6667, 0.6667, 0.4226], ["C", 0.8333, 0.0, 0.4226], ["C", 0.6667, 0.1667, 0.4226], ["C", 0.8333, 0.5, 0.4226], ["C", 0.0, 0.8333, 0.4226], ["C", 0.0, 0.3333, 0.4226], ["Si", 0.1667, 0.6667, 0.3859], ["Si", 0.3333, 0.0, 0.3859], ["Si", 0.1667, 0.1667, 0.3859], ["Si", 0.3333, 0.5, 0.3859], ["Si", 0.5, 0.8333, 0.3859], ["Si", 0.5, 0.3333, 0.3859], ["Si", 0.6667, 0.6667, 0.3859], ["Si", 0.8333, 0.0, 0.3859], ["Si", 0.6667, 0.1667, 0.3859], ["Si", 0.8333, 0.5, 0.3859], ["Si", 0.0, 0.8333, 0.3859], ["Si", 0.0, 0.3333, 0.3859], ["C", 1.0, 0.5, 0.3738], ["C", 0.1667, 0.8333, 0.3738], ["C", 0.0, 0.0, 0.3738], ["C", 0.1667, 0.3333, 0.3738], ["C", 0.3333, 0.6667, 0.3738], ["C", 0.3333, 0.1667, 0.3738], ["C", 0.5, 0.5, 0.3738], ["C", 0.6667, 0.8333, 0.3738], ["C", 0.5, 1.0, 0.3738], ["C", 0.6667, 0.3333, 0.3738], ["C", 0.8333, 0.6667, 0.3738], ["C", 0.8333, 0.1667, 0.3738], ["Si", 1.0, 0.5, 0.3369], ["Si", 0.1667, 0.8333, 0.3369], ["Si", 0.0, 0.0, 0.3369], ["Si", 0.1667, 0.3333, 0.3369], ["Si", 0.3333, 0.6667, 0.3369], ["Si", 0.3333, 0.1667, 0.3369], ["Si", 0.5, 0.5, 0.3369], ["Si", 0.6667, 0.8333, 0.3369], ["Si", 0.5, 1.0, 0.3369], ["Si", 0.6667, 0.3333, 0.3369], ["Si", 0.8333, 0.6667, 0.3369], ["Si", 0.8333, 0.1667, 0.3369], ["C", 0.1667, 0.6667, 0.3247], ["C", 0.3333, 0.0, 0.3247], ["C", 0.1667, 0.1667, 0.3247], ["C", 0.3333, 0.5, 0.3247], ["C", 0.5, 0.8333, 0.3247], ["C", 0.5, 0.3333, 0.3247], ["C", 0.6667, 0.6667, 0.3247], ["C", 0.8333, 0.0, 0.3247], ["C", 0.6667, 0.1667, 0.3247], ["C", 0.8333, 0.5, 0.3247], ["C", 0.0, 0.8333, 0.3247], ["C", 0.0, 0.3333, 0.3247], ["H", 0.1667, 0.6667, 0.3039], ["H", 0.3333, 0.0, 0.3039], ["H", 0.1667, 0.1667, 0.3039], ["H", 0.3333, 0.5, 0.3039], ["H", 0.5, 0.8333, 0.3039], ["H", 0.5, 0.3333, 0.3039], ["H", 0.6667, 0.6667, 0.3039], ["H", 0.8333, 0.0, 0.3039], ["H", 0.6667, 0.1667, 0.3039], ["H", 0.8333, 0.5, 0.3039], ["H", 0.0, 0.8333, 0.3039], ["H", 0.0, 0.3333, 0.3039], ["Si", 0.0002, 0.5015, 0.0065], ["Si", 0.1656, 0.8354, 0.9969], ["Si", 0.9992, 0.9997, 1.0], ["Si", 0.1697, 0.334, 0.9989], ["Si", 0.3368, 0.6682, 0.9991], ["Si", 0.3309, 0.1669, 0.9982], ["Si", 0.5021, 0.505, 0.9989], ["Si", 0.6697, 0.8362, 0.0012], ["Si", 0.5015, 0.0019, 0.0005], ["Si", 0.6667, 0.3334, 0.0], ["Si", 0.833, 0.6678, 0.9979], ["Si", 0.8329, 0.1667, 0.0009], ["C", 0.169, 0.6692, 0.011], ["C", 0.3327, 0.001, 0.011], ["C", 0.1669, 0.1675, 0.0121], ["C", 0.3334, 0.5006, 0.0117], ["C", 0.5001, 0.8345, 0.0125], ["C", 0.4997, 0.3351, 0.0106], ["C", 0.6681, 0.6677, 0.0123], ["C", 0.8351, 0.0024, 0.0127], ["C", 0.6679, 0.1688, 0.0132], ["C", 0.8327, 0.5007, 0.0122], ["C", 0.9999, 0.8332, 0.0113], ["C", 0.0023, 0.3343, 0.0118], ["Si", 0.1677, 0.6679, 0.049], ["Si", 0.3325, 0.0004, 0.0481], ["Si", 0.1673, 0.1667, 0.0486], ["Si", 0.3338, 0.4999, 0.0484], ["Si", 0.4999, 0.8332, 0.0489], ["Si", 0.4992, 0.3333, 0.0481], ["Si", 0.6671, 0.6669, 0.0486], ["Si", 0.8333, 0.9999, 0.0491], ["Si", 0.6663, 0.1665, 0.0492], ["Si", 0.8325, 0.5002, 0.0494], ["Si", 1.0, 0.8336, 0.0481], ["Si", 0.0005, 0.3329, 0.0495], ["C", 0.1667, 0.5, 0.0611], ["C", 0.3333, 0.8333, 0.0611], ["C", 0.1667, 1.0, 0.0611], ["C", 0.3333, 0.3333, 0.0611], ["C", 0.5, 0.6667, 0.0611], ["C", 0.5, 0.1667, 0.0611], ["C", 0.6667, 0.5, 0.0611], ["C", 0.8333, 0.8333, 0.0611], ["C", 0.6667, 1.0, 0.0611], ["C", 0.8333, 0.3333, 0.0611], ["C", 0.0, 0.6667, 0.0611], ["C", 0.0, 0.1667, 0.0611], ["Si", 0.1667, 0.5, 0.0979], ["Si", 0.3333, 0.8333, 0.0979], ["Si", 0.1667, 1.0, 0.0979], ["Si", 0.3333, 0.3333, 0.0979], ["Si", 0.5, 0.6667, 0.0979], ["Si", 0.5, 0.1667, 0.0979], ["Si", 0.6667, 0.5, 0.0979], ["Si", 0.8333, 0.8333, 0.0979], ["Si", 0.6667, 1.0, 0.0979], ["Si", 0.8333, 0.3333, 0.0979], ["Si", 0.0, 0.6667, 0.0979], ["Si", 0.0, 0.1667, 0.0979], ["C", 0.1667, 0.6667, 0.1102], ["C", 0.3333, 0.0, 0.1102], ["C", 0.1667, 0.1667, 0.1102], ["C", 0.3333, 0.5, 0.1102], ["C", 0.5, 0.8333, 0.1102], ["C", 0.5, 0.3333, 0.1102], ["C", 0.6667, 0.6667, 0.1102], ["C", 0.8333, 0.0, 0.1102], ["C", 0.6667, 0.1667, 0.1102], ["C", 0.8333, 0.5, 0.1102], ["C", 0.0, 0.8333, 0.1102], ["C", 0.0, 0.3333, 0.1102], ["Si", 0.1667, 0.6667, 0.1469], ["Si", 0.3333, 0.0, 0.1469], ["Si", 0.1667, 0.1667, 0.1469], ["Si", 0.3333, 0.5, 0.1469], ["Si", 0.5, 0.8333, 0.1469], ["Si", 0.5, 0.3333, 0.1469], ["Si", 0.6667, 0.6667, 0.1469], ["Si", 0.8333, 0.0, 0.1469], ["Si", 0.6667, 0.1667, 0.1469], ["Si", 0.8333, 0.5, 0.1469], ["Si", 0.0, 0.8333, 0.1469], ["Si", 0.0, 0.3333, 0.1469], ["C", 1.0, 0.5, 0.159], ["C", 0.1667, 0.8333, 0.159], ["C", 0.0, 0.0, 0.159], ["C", 0.1667, 0.3333, 0.159], ["C", 0.3333, 0.6667, 0.159], ["C", 0.3333, 0.1667, 0.159], ["C", 0.5, 0.5, 0.159], ["C", 0.6667, 0.8333, 0.159], ["C", 0.5, 1.0, 0.159], ["C", 0.6667, 0.3333, 0.159], ["C", 0.8333, 0.6667, 0.159], ["C", 0.8333, 0.1667, 0.159], ["Si", 1.0, 0.5, 0.1958], ["Si", 0.1667, 0.8333, 0.1958], ["Si", 0.0, 0.0, 0.1958], ["Si", 0.1667, 0.3333, 0.1958], ["Si", 0.3333, 0.6667, 0.1958], ["Si", 0.3333, 0.1667, 0.1958], ["Si", 0.5, 0.5, 0.1958], ["Si", 0.6667, 0.8333, 0.1958], ["Si", 0.5, 1.0, 0.1958], ["Si", 0.6667, 0.3333, 0.1958], ["Si", 0.8333, 0.6667, 0.1958], ["Si", 0.8333, 0.1667, 0.1958], ["C", 0.1667, 0.6667, 0.208], ["C", 0.3333, 0.0, 0.208], ["C", 0.1667, 0.1667, 0.208], ["C", 0.3333, 0.5, 0.208], ["C", 0.5, 0.8333, 0.208], ["C", 0.5, 0.3333, 0.208], ["C", 0.6667, 0.6667, 0.208], ["C", 0.8333, 0.0, 0.208], ["C", 0.6667, 0.1667, 0.208], ["C", 0.8333, 0.5, 0.208], ["C", 0.0, 0.8333, 0.208], ["C", 0.0, 0.3333, 0.208], ["H", 0.1667, 0.6667, 0.2288], ["H", 0.3333, 0.0, 0.2288], ["H", 0.1667, 0.1667, 0.2288], ["H", 0.3333, 0.5, 0.2288], ["H", 0.5, 0.8333, 0.2288], ["H", 0.5, 0.3333, 0.2288], ["H", 0.6667, 0.6667, 0.2288], ["H", 0.8333, 0.0, 0.2288], ["H", 0.6667, 0.1667, 0.2288], ["H", 0.8333, 0.5, 0.2288], ["H", 0.0, 0.8333, 0.2288], ["H", 0.0, 0.3333, 0.2288], ["Ba", 0.4686, 0.7366, 0.7288], ["O", 0.167, 0.8292, 0.9659], ["Ba", 0.6878, 0.5509, 0.7634], ["O", 0.3132, 0.168, 0.9661], ["O", 0.9919, 0.4808, 0.5652], ["O", 0.1985, 0.763, 0.9028], ["Al", 0.7989, 0.5069, 0.6551], ["O", 0.2421, 0.4301, 0.7528], ["O", 0.467, 0.9872, 0.7607], ["O", 0.1933, 0.2152, 0.7126], ["O", 0.3619, 0.48, 0.8856], ["O", 0.3541, 0.6736, 0.5653], ["O", 0.1044, 0.1258, 0.9208], ["O", 0.8284, 0.1724, 0.9691], ["O", 0.9454, 0.2815, 0.6691], ["Ba", 0.1644, 0.6461, 0.5985], ["Ba", 0.9271, 0.015, 0.7348], ["O", 0.8415, 0.1424, 0.7677], ["O", 0.4327, 0.0496, 0.6967], ["O", 0.328, 0.186, 0.5646], ["Ba", 0.762, 0.7634, 0.6823], ["O", 0.5042, 0.5257, 0.967], ["O", 0.3612, 0.3304, 0.6123], ["O", 0.0012, 0.0111, 0.9682], ["O", 0.4375, 0.8328, 0.6271], ["Ba", 0.0264, 0.0917, 0.8063], ["O", 0.1306, 0.6967, 0.7152], ["Al", 0.1517, 0.1616, 0.9532], ["O", 0.5024, 0.5893, 0.6898], ["O", 0.4568, 0.3293, 0.7452], ["Al", 0.2713, 0.2844, 0.7439], ["O", 0.1929, 0.5587, 0.6647], ["Ba", 0.1048, 0.4316, 0.7078], ["O", 0.8432, 0.0166, 0.6233], ["O", 0.8259, 0.6497, 0.9672], ["O", 0.6714, 0.3246, 0.9682], ["Ba", 0.407, 0.1551, 0.7946], ["Ba", 0.3021, 0.9313, 0.8576], ["Ba", 0.9186, 0.2271, 0.5879], ["O", 0.75, 0.63, 0.6398], ["O", 0.5304, 0.0697, 0.8306], ["Ba", 0.3801, 0.4919, 0.7994], ["O", 0.9655, 0.0142, 0.5648], ["O", 0.2039, 0.061, 0.8325], ["O", 0.533, 0.998, 0.5653], ["O", 0.1788, 0.136, 0.7663], ["O", 0.5351, 0.7295, 0.9223], ["O", 0.7351, 0.5788, 0.8978], ["Ba", 0.56, 0.3932, 0.9267], ["O", 0.4842, 0.4868, 0.5652], ["O", 0.6646, 0.3051, 0.5646], ["Ba", 0.476, 0.3191, 0.6919], ["O", 0.1626, 0.3205, 0.9671], ["Ba", 0.9455, 0.8446, 0.6039], ["Ba", 0.2413, 0.824, 0.6668], ["O", 0.1659, 0.9548, 0.6327], ["Ba", 0.8087, 0.0033, 0.9305], ["Ba", 0.6632, 0.1637, 0.7301], ["O", 0.6707, 0.149, 0.9233], ["Al", 0.6771, 0.1746, 0.9559], ["Ba", 0.0959, 0.1609, 0.6457], ["Al", 0.5189, 0.6899, 0.9548], ["Ba", 0.6253, 0.309, 0.8545], ["Al", 0.3267, 0.337, 0.5798], ["O", 0.1008, 0.3796, 0.6211], ["Ba", 0.5938, 0.6711, 0.8779], ["O", 0.3544, 0.6729, 0.9674], ["O", 0.1698, 0.8455, 0.5675], ["Ba", 0.0094, 0.4029, 0.7768], ["O", 0.9442, 0.5197, 0.6359], ["O", 0.8661, 0.465, 0.7389], ["Ba", 0.3771, 0.054, 0.6017], ["O", 0.5644, 0.4124, 0.8126], ["O", 0.1763, 0.3342, 0.5646], ["O", 0.7066, 0.9647, 0.7067], ["Ba", 0.6579, 0.4507, 0.6008], ["Ba", 0.364, 0.986, 0.9283], ["Ba", 0.217, 0.222, 0.8741], ["Ba", 0.5921, 0.8374, 0.5924], ["Ba", 0.9715, 0.7462, 0.9273], ["Ba", 0.68, 0.0885, 0.6615], ["Ba", 0.4071, 0.5691, 0.6441], ["O", 0.5229, 0.0204, 0.9691], ["O", 0.8128, 0.6615, 0.5662], ["O", 0.8966, 0.7547, 0.7295], ["Ba", 0.6182, 0.9581, 0.7932], ["O", 0.8512, 0.5699, 0.6872], ["O", 0.5763, 0.7183, 0.7721], ["Al", 0.9388, 0.6212, 0.7182], ["O", 0.4156, 0.1707, 0.886], ["O", 0.1199, 0.3429, 0.8147], ["Al", 0.0343, 0.4309, 0.6481], ["O", 0.6686, 0.8355, 0.9696], ["Ba", 0.2499, 0.9576, 0.7335], ["O", 0.6508, 0.3272, 0.6528], ["Ba", 0.2393, 0.5637, 0.9177]]}, "definitions": "The barrier for holes is the channel's valence edge less the insulator's, and that for electrons is the insulator's conduction edge less the channel's. By our own rule, the glass's valence edge passes over one filled level for every 20 anions, which in oxides usually puts it 0.2 to 0.7 eV under the highest, and with nitrogen can put it further. Its conduction edge passes over up to as many empty levels that are spread over fewer than ten atoms.", "run_times": ["r²SCAN and HSE06 on the channel's crystal (8 atoms): 8 s on 16 vCPUs (Intel Xeon).", "melt, quench and vibrations of the glass with PET-MAD, 6 runs (105 atoms): 2,397 to 2,538 s each on 4 vCPUs (AMD EPYC).", "r²SCAN relaxation of the glass in the DFT code, 6 runs (105 atoms): 205 to 1,038 s each on 16 vCPUs (AMD EPYC, Intel Xeon).", "levels of the glass in the DFT code, once with HSE06 and twice with dielectric-dependent PBE0, 6 runs (105 atoms): 529 to 970 s each on 16 vCPUs (AMD EPYC, Intel Xeon).", "melt and quench of the insulator on the channel with PET-MAD, 10 runs (264 atoms): 744 to 1,580 s each on 16 vCPUs (AMD EPYC, Intel Xeon).", "r²SCAN relaxation of the stack in the DFT code, 10 runs (360 atoms): 208 to 429 s each on 16 vCPUs (AMD EPYC, Intel Xeon)."]}